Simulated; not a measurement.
{"formula": "YAl3N4", "space_group": "Cm", "property": "a dopant's or impurity's charge states, levels and formation energy", "of": {"defect": "interstitial Ta"}, "series": ["Guests between the atoms in YAl3N4 (Cm)", "Ta between the atoms in different crystals"], "results": {"r²SCAN": {"method": {"name": "r²SCAN supercell at one k-point, searched from several starting structures in PBEsol, corrected for its size, and set against HSE06's band edges", "program": "VASP 6.6.1 for the supercells and the alignment of the band edges, and our DFT code for the host's permittivities, gap in HSE06 and competing phases, with our own scripts for the search, the relaxations and the size correction", "known_error": "As it's run here, against 10 measured levels of interstitials (all in Si or Ge), this method was 0.08 eV off on average, or 7% of the gap (18% at worst), where guessing mid-gap is 27% off. Any that it didn't find in the gap (2) count as at its edge. That passed our mark. As it's run here, against 33 measured levels of 4d and 5d metals on a site (21 in Si or Ge), this method was 0.18 eV off on average, or 14% of the gap (35% at worst), and mostly too high, where guessing mid-gap is 26% off. Any that it didn't find in the gap (5) count as at its edge. That passed our mark. The tests of the method as it's run here weren't blind: the calculation, and our rules for which values count, were refined after results on those cases had been seen, though nothing was fitted to them. Formation energies were checked only for 8 interstitial 3d metals in Si, and were 0.43 eV (16%) from measured ones on average, and mostly too low.", "formation_energies": "They are VASP's, and aren't shifted to our DFT code's, since no repeat in that code gave one. Only one of the host's elements is set by our DFT code's formation energy of the host. VASP's PAW files here are lighter, and on 247 binary compounds such files' formation energies differed from our DFT code's by 2% on average, but by up to 0.6 eV an ion in oxides."}, "values": {"stable_charges": null, "transition_levels": null, "formation_energy_with_fermi_level_at_valence_band_top_eV": null, "formation_energy_with_fermi_level_in_mid_gap_eV": null}}, "HSE06": {"method": {"name": "HSE06 supercell at one k-point, with the atoms relaxed from where r²SCAN left them after a search in PBEsol, and corrected for its size", "program": "Our DFT code, after the semilocal runs in VASP 6.6.1, with our own scripts for the search, the relaxations and the size correction", "known_error": "As it's run here, against 9 measured levels of interstitials (all in Si or Ge), this method was 0.13 eV off on average, or 12% of the gap (28% at worst), where guessing mid-gap is 26% off. Any that it didn't find in the gap (2) count as at its edge. That missed our pass mark, since it lacked over a fifth of the levels. It gave no value for 1 more. As it's run here, against 33 measured levels of 4d and 5d metals on a site (21 in Si or Ge), this method was 0.12 eV off on average, or 10% of the gap (32% at worst), and mostly too high, where guessing mid-gap is 26% off. Any that it didn't find in the gap (6) count as at its edge. That passed our mark. The tests of the method as it's run here weren't blind: the calculation, and our rules for which values count, were refined after results on those cases had been seen, though nothing was fitted to them."}, "values": {"stable_charges": null, "transition_levels": null}}, "DD-RSH-CAM": {"method": {"name": "DD-RSH-CAM supercell at one k-point, with the atoms relaxed from where r²SCAN left them after a search in PBEsol, and corrected for its size", "program": "Our DFT code, after the semilocal runs in VASP 6.6.1, with our own scripts for the search, the relaxations and the size correction", "known_error": "As it's run here, against 9 measured levels of interstitials (all in Si or Ge), this method was 0.23 eV off on average, or 20% of the gap (54% at worst), and mostly too high, where guessing mid-gap is 26% off. Any that it didn't find in the gap (2) count as at its edge. That missed our pass mark, since it lacked over a fifth of the levels. It gave no value for 1 more. As it's run here, against 31 measured levels of 4d and 5d metals on a site (21 in Si or Ge), this method was 0.17 eV off on average, or 13% of the gap (32% at worst), and mostly too high, where guessing mid-gap is 25% off. Any that it didn't find in the gap (6) count as at its edge. That passed our mark. It gave no value for 2 more. The tests of the method as it's run here weren't blind: the calculation, and our rules for which values count, were refined after results on those cases had been seen, though nothing was fitted to them."}, "values": {"stable_charges": null, "transition_levels": null}}}, "explaining_quantities": {"about": "These are for the first supercell, and the charges that came out stable, except those whose energy is only an estimate. Each functional relaxes from the last one's structure, and stops once it's predicted to gain under 8 meV more (16 in r²SCAN, after its first step), so distances may be a few hundredths of an Å off its own minimum, or still the last one's. One k-point can split bonds that should be equal, by as much as 6% for a soft centre in a narrow gap, and so a splitting of that size doesn't show a real distortion. A guest's move off its site may be false too. Orbitals are Kohn–Sham ones at the supercell's one k-point, which misses the band edges, and count from that functional's own valence-band top with no correction for the cell's charge, so they aren't transition levels. The nearest atoms needn't all be bonded.", "host_band_edges_on_r²SCAN's_structure_with_the_mean_potentials_aligned": {"r²SCAN": {"valence_band_top_eV": 0.0, "conduction_band_bottom_eV": 2.99}, "HSE06": {"valence_band_top_eV": -0.67, "conduction_band_bottom_eV": 3.04}}, "r²SCAN": {"moments_and_shares": "within VASP's atomic spheres", "by_charge": {"+5": {"is_settled": false, "nearest_atoms_Å": {"N": [1.89, 1.89, 1.96, 1.98]}, "largest_move_of_a_host_atom_Å": 2.16, "the_cell's_moment_μB": 0, "highest_filled_orbital": {"eV": 0.03, "percent_on_the_guest": 0}, "lowest_empty_orbital": {"eV": 2.88, "percent_on_the_guest": 32}}, "+4": {"is_settled": false, "nearest_atoms_Å": {"N": [1.93, 1.93, 1.98, 1.99]}, "largest_move_of_a_host_atom_Å": 1.99, "the_cell's_moment_μB": 1, "moment_on_the_guest_μB": 0.29, "highest_filled_orbital": {"eV": 2.11, "percent_on_the_guest": 35}, "lowest_empty_orbital": {"eV": 2.91, "percent_on_the_guest": 34}}, "+3": {"is_settled": false, "nearest_atoms_Å": {"N": [1.94, 1.94, 2.13, 2.23]}, "largest_move_of_a_host_atom_Å": 2.01, "the_cell's_moment_μB": 0, "highest_filled_orbital": {"eV": 1.62, "percent_on_the_guest": 32}, "lowest_empty_orbital": {"eV": 3.3, "percent_on_the_guest": 33}}, "+2": {"is_settled": false, "nearest_atoms_Å": {"N": [1.96, 1.98, 2.25, 2.41]}, "largest_move_of_a_host_atom_Å": 1.86, "the_cell's_moment_μB": 1, "moment_on_the_guest_μB": 0.26, "highest_filled_orbital": {"eV": 2.28, "percent_on_the_guest": 36}, "lowest_empty_orbital": {"eV": 3.14, "percent_on_the_guest": 22}}, "0": {"is_settled": false, "nearest_atoms_Å": {"N": [2.15, 2.16, 2.26, 2.26, 2.27, 2.6], "Al": [2.46, 2.46, 2.53]}, "largest_move_of_a_host_atom_Å": 0.8, "the_cell's_moment_μB": 1, "moment_on_the_guest_μB": 0.37, "highest_filled_orbital": {"eV": 2.29, "percent_on_the_guest": 36}, "lowest_empty_orbital": {"eV": 3.04, "percent_on_the_guest": 30}}, "-2": {"is_settled": false, "nearest_atoms_Å": {"N": [1.94, 2.38], "Al": [2.4, 2.6]}, "largest_move_of_a_host_atom_Å": 1.26, "the_cell's_moment_μB": 1, "moment_on_the_guest_μB": 0.19, "highest_filled_orbital": {"eV": 2.19, "percent_on_the_guest": 38}, "lowest_empty_orbital": {"eV": 2.97, "percent_on_the_guest": 30}}}}, "HSE06": {"moments_and_shares": "Hirshfeld's and Voronoi's, in our DFT code", "by_charge": {"+5": {"is_settled": false, "nearest_atoms_Å": {"N": [1.88, 1.88, 1.98]}, "largest_move_of_a_host_atom_Å": 2.17, "the_cell's_moment_μB": 0, "highest_filled_orbital": {"eV": 0.03, "percent_on_the_guest": 0}, "lowest_empty_orbital": {"eV": 3.81, "percent_on_the_guest": 18}}, "+4": {"is_settled": false, "nearest_atoms_Å": {"N": [1.92, 1.92, 1.97, 1.98]}, "largest_move_of_a_host_atom_Å": 2.0, "the_cell's_moment_μB": 1, "moment_on_the_guest_μB": 0.3, "highest_filled_orbital": {"eV": 2.58, "percent_on_the_guest": 23}, "lowest_empty_orbital": {"eV": 3.85, "percent_on_the_guest": 20}}, "+3": {"is_settled": false, "nearest_atoms_Å": {"N": [1.93, 1.93, 2.14, 2.24]}, "largest_move_of_a_host_atom_Å": 2.02, "the_cell's_moment_μB": 0, "highest_filled_orbital": {"eV": 1.86, "percent_on_the_guest": 23}, "lowest_empty_orbital": {"eV": 4.16, "percent_on_the_guest": 18}}, "+2": {"is_settled": false, "nearest_atoms_Å": {"N": [1.97, 2.26, 2.41]}, "largest_move_of_a_host_atom_Å": 1.86, "the_cell's_moment_μB": 1, "moment_on_the_guest_μB": 0.35, "highest_filled_orbital": {"eV": 2.63, "percent_on_the_guest": 27}, "lowest_empty_orbital": {"eV": 3.97, "percent_on_the_guest": 15}}, "+1": {"is_settled": false, "nearest_atoms_Å": {"N": [2.14, 2.14, 2.18, 2.19, 2.27, 2.66], "Al": [2.48, 2.48, 2.5]}, "largest_move_of_a_host_atom_Å": 0.82, "the_cell's_moment_μB": 0, "highest_filled_orbital": {"eV": 1.88, "percent_on_the_guest": 27}, "lowest_empty_orbital": {"eV": 3.54, "percent_on_the_guest": 23}}, "0": {"is_settled": false, "nearest_atoms_Å": {"N": [2.15, 2.16, 2.26, 2.26, 2.26, 2.61], "Al": [2.46, 2.46, 2.52]}, "largest_move_of_a_host_atom_Å": 0.8, "the_cell's_moment_μB": 1, "moment_on_the_guest_μB": 0.41, "highest_filled_orbital": {"eV": 2.67, "percent_on_the_guest": 27}, "lowest_empty_orbital": {"eV": 3.86, "percent_on_the_guest": 20}}, "-2": {"is_settled": false, "nearest_atoms_Å": {"N": [1.93, 2.35], "Al": [2.41, 2.58]}, "largest_move_of_a_host_atom_Å": 1.24, "the_cell's_moment_μB": 1, "moment_on_the_guest_μB": 0.31, "highest_filled_orbital": {"eV": 2.66, "percent_on_the_guest": 28}, "lowest_empty_orbital": {"eV": 3.79, "percent_on_the_guest": 21}}}}}, "structure": {"host": {"relaxed_in": "r²SCAN", "relaxed_by": "our DFT code", "cell": {"a": 11.845, "b": 3.271, "c": 5.736, "beta": 118.34}, "sites": [["Y", "2a", 0, 0, 0], ["Al", "2a", 0.2359, 0, 0.8852], ["Al", "2a", 0.4979, 0, 0.4855], ["Al", "2a", 0.7508, 0, 0.414], ["N", "2a", 0.053, 0, 0.6809], ["N", "2a", 0.3036, 0, 0.2896], ["N", "2a", 0.5731, 0, 0.2669], ["N", "2a", 0.7878, 0, 0.784]], "starting_structure": "an ordered model of a disordered alloy, made by putting other elements into a structure from the Materials Project or the Crystallography Open Database and relaxing it with the learned potential PET-OMat"}, "defect_in_r²SCAN": {"supercell_vectors_Å": [[0.0, -9.812, 0.0], [9.133, 0.0, 5.029], [-8.634, -4.906, 5.067]], "the_16_nearest_atoms_from_the_guest_by_charge_Å": {"+5, not settled": [["N", -1.05, 1.38, 0.74], ["N", -1.05, -1.38, 0.75], ["N", 1.55, 0.0, 1.2], ["N", 0.06, 0.0, -1.98], ["Al", 1.26, -1.77, 1.92], ["Al", 1.26, 1.77, 1.92], ["Al", 1.94, 0.0, -2.31], ["Y", -3.06, 0.0, 0.67], ["Al", -1.54, 1.69, 2.5], ["Al", -1.54, -1.69, 2.5], ["Al", -0.08, 1.67, -3.01], ["Al", -0.08, -1.67, -3.02], ["Y", -1.4, -3.17, -0.46], ["Y", -1.4, 3.17, -0.46], ["N", 2.78, -1.65, -1.72], ["N", 2.78, 1.66, -1.72]], "+4, not settled": [["N", -0.9, -1.46, 0.87], ["N", -0.9, 1.46, 0.87], ["N", 1.53, 0.0, 1.26], ["N", 0.02, 0.0, -1.99], ["Al", 1.11, 1.77, 1.91], ["Al", 1.11, -1.76, 1.91], ["Al", 1.9, 0.01, -2.31], ["Y", -2.93, 0.0, 0.68], ["Al", -0.12, 1.68, -2.98], ["Al", -0.12, -1.68, -2.98], ["Al", -1.59, 1.7, 2.56], ["Al", -1.59, -1.71, 2.56], ["Y", -1.43, -3.16, -0.4], ["Y", -1.43, 3.16, -0.39], ["N", 2.73, -1.65, -1.69], ["N", 2.74, 1.67, -1.68]], "+3, not settled": [["N", -0.17, 1.63, -1.03], ["N", 0.32, -1.69, -0.91], ["N", 1.87, 0.09, 1.02], ["N", -1.11, 0.08, 1.93], ["Al", -2.3, -1.2, -0.12], ["Al", 2.61, -1.59, 0.54], ["Y", 0.87, 0.09, 3.01], ["Al", 0.48, -1.58, -2.84], ["Al", -0.6, -3.25, -0.11], ["Al", 2.85, 1.68, 0.73], ["Al", -0.83, 3.28, -0.13], ["Al", 0.44, 1.71, -2.91], ["Y", -2.42, 1.47, -2.03], ["Al", -2.15, 1.66, 2.28], ["Al", -2.06, -1.51, 2.48], ["N", 1.32, 0.08, -3.34]], "+2, not settled": [["N", 0.26, -1.79, -0.74], ["N", -0.21, 1.81, -0.77], ["N", 1.86, 0.06, 1.26], ["N", -1.4, -0.05, 1.96], ["Al", -2.37, -0.94, 0.41], ["Al", 0.41, -1.6, -2.65], ["Y", 0.61, 0.05, 3.09], ["Al", 0.34, 1.72, -2.63], ["Al", 2.74, -1.55, 0.94], ["Al", -0.7, -3.2, 0.16], ["N", 1.27, 0.09, -3.03], ["Y", -2.47, 1.59, -1.71], ["Al", 2.8, 1.67, 1.02], ["Al", -0.89, 3.36, 0.15], ["N", -3.54, -0.1, -0.79], ["Y", 3.18, 0.09, -1.85]], "0, not settled": [["N", -0.64, 1.55, -1.36], ["N", -0.64, -1.56, -1.35], ["N", -2.17, -0.01, 0.65], ["N", -0.14, 1.5, 1.68], ["N", -0.14, -1.51, 1.68], ["Al", 1.32, 1.74, -1.12], ["Al", 1.31, -1.75, -1.12], ["Al", -0.88, -0.01, 2.37], ["N", 1.95, -0.01, -1.72], ["Al", -2.32, 1.66, -0.34], ["Al", -2.32, -1.68, -0.34], ["Y", -0.93, -0.01, -2.94], ["Y", 2.04, 1.59, 2.0], ["Y", 2.04, -1.59, 2.0], ["Al", 3.6, -0.01, -0.38], ["Al", -0.68, 3.27, 1.77]], "-2, not settled": [["N", 0.09, 1.38, 1.35], ["N", 0.18, -2.37, -0.12], ["Al", -2.11, -0.34, 1.09], ["Al", -0.05, 1.19, -2.31], ["N", 0.98, -0.51, -2.53], ["Al", 2.09, 1.22, 1.56], ["N", 1.88, -0.57, 2.2], ["Al", 1.75, -2.12, 1.15], ["Al", 0.05, -2.14, -2.11], ["Al", -1.23, 2.71, 0.85], ["Y", 2.89, -0.42, -1.31], ["Y", -2.85, 1.13, -1.35], ["Y", -0.03, -0.41, 3.33], ["N", 3.15, 1.18, 0.07], ["N", -3.56, -0.43, 0.03], ["N", -2.26, -0.41, 2.89]]}}}, "notes": {"on all the methods": ["Charges from +5 to −3 were calculated, in a supercell of 72 atoms whose images lie 9.8 Å apart. There, at one mean-value k-point, away from Γ, VASP relaxed 102 defect structures with PBEsol, and then, with r²SCAN, the best at each charge that the defect held. A relaxation stops, often at its first step in the second functional, once it is predicted to gain under 4 meV more in the first or 8 meV in the second (16 after its first step), and that gain is counted. One that runs out of steps may have up to 50 meV left. The size correction (after Kumagai and Oba) uses a static permittivity of 9.7 to 11.6 by axis.", "Only its likeliest places were calculated, so a lower one may have been missed.", "A guest that takes a host atom's site, and leaves that atom between the others, can count as this defect too, but the search often misses such forms. The values aren't compared with those of the two as separate defects, which may cost less.", "Every value leaves out spin–orbit coupling, which in r²SCAN hardly changes the host's gap. It is strong in the 5d shell of Ta, so any level or spin that involves that shell is less sure.", "The host was relaxed with its symmetry kept. On a coarser k-mesh that both codes took, VASP's gap with the supercell's PAW files differs from our DFT code's in HSE06 by −0.021 eV (−0.6%), and in DD-RSH-CAM by −0.032 eV (−0.8%).", "DD-RSH-CAM's share of exact exchange comes from the electronic permittivity in r²SCAN, and wasn't made self-consistent. Fitted to the screening in the random-phase approximation on r²SCAN's bands, its inverse range is 1.39 Å⁻¹.", "The search can miss a lower structure. In the quickest 59 settled defects of a random sample, twelve further random starting structures at each charge that they held lowered the least energy at some Fermi level by over 0.1 eV in 8, in r²SCAN's first supercell, and by up to 1.3 eV (26% of that gap). This record's search had no such random structures.", "To scale any error here, 0.1 eV is 2.7% of this crystal's gap in HSE06. The tests and other runs of ours that the methods' notes cite mostly used earlier builds of the programs."], "on r²SCAN": ["The band edges are HSE06's, by our DFT code, 3.7 eV apart, with the top placed by VASP. Aligned by the mean electrostatic potential, HSE06's valence-band top lies 0.67 eV below r²SCAN's, and its conduction-band bottom 0.05 eV above r²SCAN's, whose gap is 2.99 eV with the supercell's settings. Unless it is said below, a deep level stays put while those edges move, so its depth changes by that edge's shift.", "The defect's levels aren't settled, since at a charge of −1, −2 and −3 a rearrangement reached the far half of the cell. Started from the same rearrangement, the perfect supercell gains nothing that matters in PBEsol, so the rearrangement is the defect's own, and reaches too far for this cell.", "The study goes on without counting those runs of the defect, so none of the numbers below is settled. That leaves no calculated state at a charge of −1, though one there may be stable. It may lie far lower, so any formation energy below may be far too high, and any charge beyond those that were calculated is a guess. It takes more than one electron at once, but there the charge +1 lies 0.01 eV higher, so near that a negative U isn't shown. (0/−2) isn't settled: at a charge of −1, a state that holds its hole may be missing. Whatever that state's energy, the charges 0 and −2 cross 3.32 eV above the valence-band top and 0.39 eV below the conduction-band bottom. The charge of 0 may not be stable at all, since the state at a charge of −1 may lie lower.", "At a charge of +3, it has 4 N at 1.94 to 2.23 Å, and one Al atom has moved 2.0 Å away from it. At a charge of +2, with one unpaired electron and 57% of the atoms' spin on one Ta and one Y, it has 3 N at 1.96 to 2.25 Å, and one Al atom has moved 1.9 Å away from it. At a charge of +4, with one unpaired electron and 83% of the atoms' spin on one Ta and one Y, it has 4 N at 1.93 to 1.99 Å, and one Y atom has moved 2.0 Å away from it. At a charge of +5, it has 4 N at 1.89 to 1.98 Å, and one Y atom has moved 2.2 Å away from it. At a charge of 0, with one unpaired electron and 61% of the atoms' spin on one Ta and one Y, it has 6 N at 2.15 to 2.60 Å and 3 Al at 2.46 to 2.53 Å, and one Al atom has moved 0.8 Å away from it.", "Where the energy is below zero, the defect would form until it had moved the Fermi level. These energies put the crystal 276 meV per atom above its competing phases of other formulas, so it is taken as level with them, which narrows the chemical potentials' range or fixes them.", "At a charge of +4 the defect can capture a hole from the valence-band top, which frees 1.90 eV. Its luminescence isn't settled, since its levels aren't, so these numbers are only for information. The atoms then move, by 2.5 amu^½ Å in mass-weighted distance, and give 0.86 eV to phonons, so the emission peaks at 1.04 eV. Of that relaxation, 0.31 eV is the correction for the cell's size, mostly for the ions' polarisation beyond it. The motion and its forces are only those within the cell. By the forces that set off that motion, the phonons' mean energy is 60 meV, and so the Huang–Rhys factor is 14. That makes the band 0.54 eV wide at half its height in the cold, and 0.59 eV at 300 K. The two states' parabolas cross 0.31 eV up, which is the classical barrier to capture without light. Any error in HSE06's gap passes into these energies.", "At a charge of −1, −2 and −3 at least one starting structure didn't settle, or moved atoms too far out for this cell, and is left out. Where Ta has a partly filled d or f shell, its levels are less sure, since r²SCAN misplaces such a shell. At a charge of +5 the correction for the cell's size is 5.1 eV. It takes the charge as a point, and hasn't been tested here at so high a charge, so what rests on that state is less sure than usual.", "These further numbers aren't settled. States at a charge of −1, −2 and −3 aren't counted, since a rearrangement reached the far half of the cell. If they are counted, then by r²SCAN's own states, at +5, +4, +3, +2, +1, 0, −1, −2 and −3, (+2/−1) lies 0.97 eV below the conduction-band bottom, (−1/−3) lies 0.39 eV below the conduction-band bottom, the metastable (−1/−2) lies 0.27 eV below the conduction-band bottom and the uncounted state at a charge of −2 misses being stable by 0.13 eV.", "The chemical potentials rest on energies at 0 K in r²SCAN, by our DFT code, of the elements, the host and any competing phases, each relaxed within its symmetry and searched for lower magnetic states in small cells. Those phases were picked from lists of known and predicted crystals by earlier calculations and learned potentials' estimates, so one may have been missed. Unmeasured cells that seem to be only the host with a little of the guest weren't counted.", "At a charge of +3, +4 and +5 it has pushed one Al so far that it may have taken that atom's site, and left that atom as the interstitial. The two may then cost less apart.", "Only the nearest neighbours are listed, so longer bonds may be left out."], "on HSE06": ["The defect's levels aren't settled, since at a charge of −1, −2 and −3 a rearrangement reached the far half of the cell. Started from the same rearrangement, the perfect supercell gains nothing that matters in PBEsol, so the rearrangement is the defect's own, and reaches too far for this cell. The study goes on without counting those runs of the defect, so none of the numbers below is settled. That leaves no calculated state at a charge of −1, though one there may be stable. It may lie far lower, so any formation energy below may be far too high, and any charge beyond those that were calculated is a guess.", "Our DFT code then relaxed the perfect cell and twelve of the defect's structures in HSE06, on the same lattice. The perfect cell's atoms moved by up to 0.01 Å, which gained 0.02 eV, and the defect's structures were given the same moves beforehand. The valence-band top and the gap of 3.73 eV are HSE06's by our DFT code for the crystal's own cell, whose atoms were relaxed likewise, but on a k-mesh and with its symmetry kept. That widened the gap by 0.02 eV.", "At each structure's end our DFT code searched for a lower electronic state, with the net spin free. The atoms were held in that search, so it can miss a state that is lower only once they have moved. For the states that count it found none more than 0.03 eV lower.", "Whatever that state's energy, the charges 0 and −2 cross 3.31 eV above the valence-band top and 0.42 eV below the conduction-band bottom. The charge of 0 may not be stable at all, since the state at a charge of −1 may lie lower.", "At a charge of +3, it has 4 N at 1.93 to 2.24 Å, and one Al atom has moved 2.0 Å away from it. At a charge of +4, with one unpaired electron and 59% of the atoms' spin on one Ta and one Y, it has 4 N at 1.92 to 1.98 Å, and one Y atom has moved 2.0 Å away from it. At a charge of +5, it has 4 N at 1.88 to 1.98 Å, and one Y atom has moved 2.2 Å away from it. At a charge of +1, it has 5 N at 2.14 to 2.27 Å and 3 Al at 2.49 Å, and 2 Al atoms have moved 0.6 to 0.8 Å away from it.", "The defect's own relaxation in HSE06 gained 0.02 eV at +5, 0.02 eV at +4, 0.02 eV at +3, 0.02 eV at +2, 0.02 eV at +1, 0.01 eV at 0, 0.02 eV at −2 and 0.02 eV at −3.", "Its luminescence isn't settled, since its levels aren't, so these numbers are only for information. The atoms then move, by 2.5 amu^½ Å in mass-weighted distance, and give 0.87 eV to phonons, so the emission peaks at 1.07 eV. Of that relaxation, 0.33 eV is the correction for the cell's size, mostly for the ions' polarisation beyond it. The motion and its forces are only those within the cell. By the forces that set off that motion, the phonons' mean energy is 61 meV, and so the Huang–Rhys factor is 14. That makes the band 0.54 eV wide at half its height in the cold, and 0.60 eV at 300 K. The two states' parabolas cross 0.33 eV up, which is the classical barrier to capture without light. Any error in HSE06's gap passes into these energies.", "At a charge of −1, −2 and −3 at least one starting structure didn't settle, or moved atoms too far out for this cell, and is left out. Where Ta has a partly filled d or f shell, its levels are less sure, since its starting structures and spins come from semilocal functionals, and a hybrid too can misplace such a shell. At a charge of +5 the correction for the cell's size is 4.3 eV. It takes the charge as a point, and hasn't been tested here at so high a charge, so what rests on that state is less sure than usual.", "These further numbers aren't settled. States at a charge of −1, −2 and −3 aren't counted, since a rearrangement reached the far half of the cell before the hybrid's own relaxation. If they are counted, then by HSE06's own states, at +5, +4, +3, +2, +1, 0, −1, −2 and −3, (+2/−1) lies 1.04 eV below the conduction-band bottom, (−1/−3) lies 0.55 eV below the conduction-band bottom, the metastable (−1/−2) lies 0.29 eV below the conduction-band bottom and the uncounted state at a charge of −2 misses being stable by 0.26 eV.", "At a charge of +3, +4 and +5 it has pushed one Al so far that it may have taken that atom's site, and left that atom as the interstitial. The two may then cost less apart.", "Only the nearest neighbours are listed, so longer bonds may be left out."], "on DD-RSH-CAM": ["The defect's levels aren't settled, since at a charge of −1, −2 and −3 a rearrangement reached the far half of the cell. Started from the same rearrangement, the perfect supercell gains nothing that matters in PBEsol, so the rearrangement is the defect's own, and reaches too far for this cell. The study goes on without counting those runs of the defect, so none of the numbers below is settled. That leaves no calculated state at a charge of −1, though one there may be stable. It may lie far lower, so any formation energy below may be far too high, and any charge beyond those that were calculated is a guess.", "Our DFT code then relaxed the perfect cell and twelve of the defect's structures in DD-RSH-CAM, on the same lattice. The perfect cell's atoms moved by up to 0.01 Å, which gained 0.03 eV, and the defect's structures were given the same moves beforehand. The valence-band top and the gap of 4.26 eV are DD-RSH-CAM's by our DFT code for the crystal's own cell, whose atoms were relaxed likewise, but on a k-mesh and with its symmetry kept. That widened the gap by 0.04 eV. DD-RSH-CAM's share of exact exchange falls from 100% at short range to 20% at long range, which is the inverse of the crystal's electronic permittivity, and is half way between at 0.3 Å.", "At each structure's end our DFT code searched for a lower electronic state, with the net spin free. The atoms were held in that search, so it can miss a state that is lower only once they have moved. For the states that count it found none more than 0.03 eV lower.", "Its levels in DD-RSH-CAM aren't settled, since not every run finished soundly.", "That puts (+5/+4) 1.81 eV, (+4/+3) 1.14 eV, (+3/+2) 1.06 eV and (+2/0) 0.72 eV below HSE06's conduction-band bottom.", "These further numbers aren't settled. States at a charge of −1, −2 and −3 aren't counted, since a rearrangement reached the far half of the cell before the hybrid's own relaxation. A state at a charge of −2 isn't counted, since in the hybrid even the atoms far from the defect moved a long way. If they are counted, then by DD-RSH-CAM's own states, at +5, +4, +3, +2, +1, 0, −1, −2 and −3, (+5/+4) lies 1.83 eV below the conduction-band bottom, (+4/+3) lies 1.25 eV below the conduction-band bottom, (+3/+2) lies 1.16 eV below the conduction-band bottom, (+2/−1) lies 1.12 eV below the conduction-band bottom, (−1/−3) lies 0.67 eV below the conduction-band bottom, the uncounted state at a charge of −2 misses being stable by 0.29 eV and the uncounted state at a charge of −2 misses being stable by 1.10 eV."]}, "run_times": ["HSE06 single point, with a search for lower states, in our DFT code, 2 runs (72 to 73 atoms): 155 to 175 s each on 8 vCPUs (AMD EPYC, Intel Xeon).", "HSE06 relaxation, with a search for lower states, in our DFT code, 13 runs (72 to 73 atoms): 117 to 1,998 s each on 8 vCPUs (AMD EPYC, Intel Xeon).", "HSE06 band edges of the host in our DFT code (8 atoms): 15 s on 16 vCPUs (AMD EPYC).", "HSE06 relaxation of the host's own cell in our DFT code (8 atoms): 34 s on 8 vCPUs (AMD EPYC).", "HSE06 band edges of the host in our DFT code (8 atoms): 35 s on 8 vCPUs (Intel Xeon).", "DD-RSH-CAM single point, with a search for lower states, in our DFT code (72 atoms): 261 s on 8 vCPUs (AMD EPYC).", "DD-RSH-CAM relaxation, with a search for lower states, in our DFT code, 13 runs (72 to 73 atoms): 179 to 5,317 s each on 8 vCPUs (AMD EPYC, Intel Xeon).", "DD-RSH-CAM band edges of the host in our DFT code (8 atoms): 25 s on 16 vCPUs (AMD EPYC).", "DD-RSH-CAM relaxation of the host's own cell in our DFT code (8 atoms): 42 s on 8 vCPUs (AMD EPYC).", "DD-RSH-CAM band edges of the host in our DFT code (8 atoms): 39 s on 8 vCPUs (AMD EPYC)."]}